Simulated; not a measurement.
{"formula": "BaSrTi2O6", "space_group": "P4/mmm", "property": "relaxed structure and formation energy", "method": {"name": "r²SCAN", "program": "dft", "known_error": "On oxides and halides in our tests, it missed measured formation enthalpies by 0.07 eV per atom and volumes by 1% on average. Its competing phases and elements may have used one too. Put on one zero, their energies agreed within 0.13 meV per atom in nine of ten, but about one magnetic run in fifty ended in another state."}, "notes": ["A learned potential took the relaxation's first steps, and DFT finished it. No distortion of lower symmetry was looked for, except any that an order of spins or orbitals brings, so the crystal may be unstable against one.", "The hull is built from a list of measured and predicted phases of these elements, in the same method. Most of those were relaxed by a learned potential and then loosely by DFT, which in a few left the potential's cell as it was.", "In our tests the cohesive energies of 22 transition metals missed by 0.4 eV per atom on average, and a compound carries its elements' errors in proportion.", "A label such as O1 counts that element's sites, in the structure's order.", "The formation energy is relative to bcc Ba, fcc Sr (ferromagnetic in r²SCAN, unlike the real metal; the moments lower that metal by about 8 meV per Sr atom), ω-Ti (lower in r²SCAN than its usual form) and O₂ molecules.", "Our list of phases has no other structure of this formula, so none was compared.", "The gap in r²SCAN is typically 20 to 30% too narrow, by our tests."], "values": {"formation_energy_eV_per_atom": -3.426, "energy_above_hull_meV_per_atom": 5, "cohesive_energy_eV_per_atom": 6.45, "band_gap_eV": 2.21, "gap_is_direct": false, "least_direct_gap_eV": 2.42, "density_g_per_cm3": 5.61, "volume_Å3_per_atom": 12.33, "magnetic_order": "none", "dimensions_of_bonding": 3, "is_polar": false, "nearest_neighbours_Å": {"Ti–O": 1.93, "Sr–O": 2.75, "Ba–O": 2.79}, "neighbours": {"Ba": "12 O (4 at 2.79 and 8 at 2.84 Å) [BaO₁₂ cuboctahedron]", "Sr": "12 O (8 at 2.75 and 4 at 2.79 Å) [SrO₁₂ cuboctahedron]", "Ti": "6 O (1 at 1.93, 4 at 1.98 and 1 at 2.01 Å) [TiO₆ octahedron]", "O1": "2 Ti at 2.01 Å (180° apart) and 4 Ba at 2.79 Å", "O2": "2 Ti at 1.93 Å (180° apart) and 4 Sr at 2.79 Å", "O3": "2 Ti at 1.98 Å (179° apart), 2 Sr at 2.75 Å and 2 Ba at 2.84 Å"}, "shortest_distances_of_other_pairs_Å": {"Sr–Ti": 3.4, "Ba–Ti": 3.44, "Ti–Ti": 3.87, "Ba–Sr": 3.95, "Ba–Ba": 3.95, "Sr–Sr": 3.95}, "lowest_mixture_of_other_formulas": [{"formula": "BaTiO3", "space_group": "R3m", "share_of_atoms": 0.5, "formation_energy_eV_per_atom": -3.408, "structure_is_from": "the Materials Project"}, {"formula": "SrTiO3", "space_group": "I4/mcm", "share_of_atoms": 0.5, "formation_energy_eV_per_atom": -3.454, "structure_is_from": "the Materials Project"}], "energy_above_that_mixture_meV_per_atom": 5}, "measured": ["Measured on BaSrTi2O6 (alloy, Pm-3m): band gap 3.46 eV (film, optical absorption edge).", "Measured on Ba0.5Sr0.5TiO3 (alloy, Pm-3m): optical gap 3.05 eV (film, spin-coated at 5500 rpm on Si(100), annealed 850 C, reflectance Tauc plot).", "Measured on BaSrTi2O6 (alloy, Pm-3m): smallest direct gap 3.96 eV (film, optical transmittance)."], "structure": {"cell": {"a": 3.951, "c": 7.899}, "sites": [["Ba", "1a", 0, 0, 0], ["Sr", "1b", 0, 0, 0.5], ["Ti", "2h", 0.5, 0.5, 0.2551], ["O", "1c", 0.5, 0.5, 0], ["O", "1d", 0.5, 0.5, 0.5], ["O", "4i", 0, 0.5, 0.2583]], "relaxed_in": "r²SCAN", "before_relaxation": {"source": "a calculated one from the Alexandria database", "space_group": "P4/mmm", "cell": {"a": 3.99, "c": 7.977}, "sites": [["Ba", "1a", 0, 0, 0], ["Sr", "1b", 0, 0, 0.5], ["Ti", "2h", 0.5, 0.5, 0.2552], ["O", "1c", 0.5, 0.5, 0], ["O", "1d", 0.5, 0.5, 0.5], ["O", "4i", 0, 0.5, 0.2586]]}}, "notes_on_the_results": {"notes": ["Through its 12 O, Ba shares faces with 4 Ba, 2 Sr and 8 Ti, and corners with 4 Ba and 8 Sr. Through its 12 O, Sr shares faces with 2 Ba, 4 Sr and 8 Ti, and corners with 8 Ba and 4 Sr. Through its 6 O, Ti shares faces with 4 Ba and 4 Sr, and corners with 6 Ti (Ti–O–Ti 179 to 180°).", "No moments survive from a start with parallel spins.", "The band gap is indirect, from M to Γ. The least direct gap lies at X."]}, "run_times": {"relaxation_and_ground_state": ["The learned potential PET-MAD, first guess at the structure, which DFT may not use (10 atoms): 14 s on 4 vCPUs (AMD EPYC).", "r²SCAN single point, 2 runs (10 atoms): 6 s (294 k-points) and 10 s (64 k-points, spin-polarised) on 4 vCPUs (AMD EPYC).", "r²SCAN relaxation (10 atoms, 64 k-points, 4 steps): 9 s on 4 vCPUs (AMD EPYC).", "r²SCAN single point with band energies, 2 runs (10 atoms, 64 k-points): 5 s (bands at 14 k-points) and 10 s (bands at 74 k-points) on 4 vCPUs (AMD EPYC).", "Together these used 3.6 vCPU-minutes."]}}